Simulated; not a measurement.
{"fragment": "Ti(CH3NCH2)(N(CH3)2)3", "formula": "TiC8H23N4", "face": "Al₃Ti(110)", "about": "Part of a network of reactions for the thermal atomic layer deposition of Al3Ti on itself. The slab was cut from the crystal at rev-vdW-DF2's lattice (a = 3.833, c = 8.610 Å), and is 8.1 Å thick, with its lowest 57% of atoms held and Al outermost. In rev-vdW-DF2 it had the lowest surface energy of 23 endings of 9 low-index faces that aren't polar, each in its smallest cell, at chemical potentials midway between those of the film's equilibria with its two neighbouring solids. In rev-vdW-DF2's tests of this slab with Cl, CO and an adatom, a finer k-mesh than the energies' moved an energy of adsorption by up to 0.03 eV (1.9%), a wider cell (where the site was the same) by 0.007 eV (0.5%), and more held layers by 0.07 eV (4.5%), where the percentages are of those energies' mean size.", "method": "Plane-wave PAW DFT. rev-vdW-DF2 made the structures and vibrations, from starts that learned potentials proposed, and r²SCAN+rVV10, optB88-vdW and RPBE are single points on those structures. optB88-vdW is close kin to rev-vdW-DF2, so their agreement shows little, and RPBE has no dispersion, so it binds large fragments too weakly. A star marks what is adsorbed. Each fragment is alone in its cell on a clean face, where a film that grows is crowded and rough. Energies are electronic, with no zero-point energy unless they say so. The slab is Al88Ti24, with its lowest 64 atoms held, in a cell of 1.87 nm² by 27.5 Å, with a dipole correction. Its k-mesh is 2×2 shifted for structures and 2×2 shifted for energies, which are extrapolated from a Gaussian smearing of 0.2 eV. Each energy had a search for lower electronic states. rev-vdW-DF2's also tested for a magnet, and the other methods have spin only where it found one. Free molecules and solids were relaxed in rev-vdW-DF2 too, in cells and meshes of their own, and each method has one cutoff for them and the slab. Atoms count as bonded within 1.22 times the sum of their covalent radii plus 0.1 Å, and hollows of different stacking aren't told apart. Wavenumbers are with the slab held still, so by the reduced mass the stretch of a bond to one of its atoms is too low, by up to about half where that atom is much the lighter.", "search": "The learned potential PET-MAD relaxed 112 starts, which were made by docking it at random sites. It then tried 96 changes to the lowest. Another learned potential relaxed 144 more starts. DFT relaxed 4 of the proposed structures.", "known_errors": ["Against 9 binding energies of H, O and small molecules on Ru, Rh and Ir, derived from measurements, the mean absolute error was 0.33 eV (29% of the mean size) in rev-vdW-DF2, 0.49 (43%) in r²SCAN+rVV10, 0.33 (29%) in optB88-vdW and 0.29 (25%) in RPBE. In rev-vdW-DF2, all of them were too strong. RPBE's error is mostly that of NH₃ and two alkanes, which it binds too weakly or not at all. In rev-vdW-DF2, 7 differences between them of over 0.2 eV (0.61 on average) were 25% off, and 100% had the right sign. So rev-vdW-DF2 missed our pass mark (0.2 eV and 25%, with differences under 50% off and 85% right in sign). Trends between faces are barely tested. No measured case had a halogen, a precursor or a large ligand, or was on Mo or a compound.", "In all 26 whole reactions that were checked against tabulated enthalpies (of metal halides, carbonyls and RuO₄), all four methods put the way from the gaseous precursor to the film too far uphill, by a mean 1.6 to 1.9 eV a molecule (47% to 57% of the mean size). Their spread doesn't show this error, and how it's shared among the steps is unknown.", "A random 75 early fragments were searched again, about three times as hard and from another seed. In rev-vdW-DF2 that found a state over 0.1 eV lower (3% of a mean formation energy) in 6 of them, by at most 0.8 eV. The larger ones among them had had about 50 to 65 starts on PET-MAD, where later ones have 112."], "first_starts_that_became_something_else_on_PET-MAD": {"Ti(CH3NCH2)(N(CH3)2)2* + N(CH3)2*": 6, "Ti(N(CH3)2)3* + CH3NCH2*": 1}, "formation_energy_eV": {"reaction": "Ti(solid) + 8 CH4(g) + 4 NH3(g) → Ti(CH3NCH2)(N(CH3)2)3* + 10.5 H2(g)", "rev-vdW-DF2": 4.54, "r²SCAN+rVV10": 5.31, "optB88-vdW": 4.08, "RPBE": 8.66, "range": "4.58 eV, 81% of their mean size (1.23 eV without RPBE)", "signs": "agree"}, "in_rev-vdW-DF2": {"bonded": "Ti to 2 Al; C to 1 Al; N to 1 Al (×2)", "bonds_to_the_slab_Å": {"Ti1–Al(s)": [3.05, 3.2], "C2–Al(s)": [2.15], "N23–Al(s)": [1.96], "N32–Al(s)": [1.96]}, "own_bonds_Å": {"Ti1–C2": 2.43, "Ti1–N5": 1.85, "C2–N5": 1.44, "N5–C6": 1.44, "Ti1–N14": 1.93, "C10–N14": 1.45, "N14–C15": 1.45, "Ti1–N23": 2.31, "C19–N23": 1.48, "N23–C24": 1.47, "Ti1–N32": 2.26, "C28–N32": 1.48, "N32–C33": 1.47}, "bader_charge_e": -1.29, "bader_charges_e": {"Ti1": 1.79, "C2": -0.3, "N5": -1.09, "C6": 0.36, "C10": 0.34, "N14": -1.07, "C15": 0.32, "C19": 0.3, "N23": -1.35, "C24": 0.3, "C28": 0.3, "N32": -1.35, "C33": 0.3}, "work_function_eV": {"clean": 4.31, "with_it": 3.54}, "largest_move_of_a_slab_atom_Å": 0.28, "poses_and_their_eV_above_it_on_the_structures_mesh": [["Ti to 2 Al; C to 1 Al; N to 1 Al (×3)", 0.0], ["Ti to 2 Al; C to 1 Al; N to 1 Al (×2)", 0.0], ["Ti to 2 Al; C to 1 Al; N to 1 Al (×3)", 0.08]], "structure_Å": "Ti1 0.00 0.00 2.36; C2 -2.41 -0.25 2.29; H3 -3.12 0.61 2.18; H4 -3.04 -1.15 2.44; N5 -1.53 0.00 3.40; C6 -2.16 0.30 4.66; H7 -2.93 1.08 4.53; H8 -1.42 0.66 5.39; H9 -2.66 -0.60 5.08; C10 1.10 -0.42 5.17; H11 0.09 -0.84 5.33; H12 1.24 0.43 5.86; H13 1.83 -1.20 5.47; N14 1.30 -0.03 3.79; C15 2.71 0.21 3.54; H16 3.10 1.04 4.17; H17 3.32 -0.69 3.76; H18 2.90 0.48 2.49; C19 1.26 2.95 2.86; H20 1.20 4.05 2.75; H21 1.24 2.70 3.93; H22 2.23 2.63 2.44; N23 0.15 2.29 2.14; C24 -1.09 2.88 2.68; H25 -1.11 3.98 2.53; H26 -1.98 2.46 2.18; H27 -1.17 2.70 3.77; C28 -0.84 -3.04 2.79; H29 -0.86 -2.84 3.87; H30 -0.65 -4.12 2.64; H31 -1.84 -2.82 2.37; N32 0.20 -2.24 2.12; C33 1.50 -2.71 2.63; H34 1.64 -3.79 2.40; H35 1.56 -2.60 3.72; H36 2.33 -2.16 2.16; Al(s) -2.07 -0.56 0.19; Al(s) 0.07 -2.33 0.17; Al(s) 0.43 2.54 0.21"}, "run_times": ["a search for a fragment's poses with the learned potential PET-MAD (148 atoms): 1,389 s on 16 vCPUs (AMD EPYC).", "relaxations with a learned potential, and not DFT (148 atoms): 35 s on one shared H100.", "rev-vdW-DF2 relaxation of a slab, 5 runs (112 to 148 atoms): 39 to 1,040 s each on 16 vCPUs (AMD EPYC, Intel Xeon).", "rev-vdW-DF2 single point on a slab, with a search for lower electronic states, 4 runs (112 to 148 atoms): 21 to 291 s each on 16 vCPUs (AMD EPYC).", "r²SCAN+rVV10 single point on a slab, with a search for lower electronic states, 2 runs (112 to 148 atoms): 121 to 140 s each on 16 vCPUs (AMD EPYC).", "optB88-vdW single point on a slab, with a search for lower electronic states, 2 runs (112 to 148 atoms): 41 s each on 16 vCPUs (AMD EPYC).", "RPBE single point on a slab, with a search for lower electronic states, 2 runs (112 to 148 atoms): 27 to 36 s each on 16 vCPUs (AMD EPYC).", "rev-vdW-DF2 force constants of an adsorbate by finite differences in the DFT code, 6 runs (148 atoms): 689 to 2,832 s each on 16 vCPUs (AMD EPYC, Intel Xeon)."]}